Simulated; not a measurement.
{"formula": "Fe5O3F7", "space_group": "C2", "property": "effective masses", "method": {"name": "r²SCAN+U without spin–orbit coupling or phonons, as the bare bands' conductivity masses, averaged over each edge's carriers at 300 K", "program": "The DFT code and BoltzTraP2 26.3.1"}, "notes": ["A carrier's mass is the harmonic mean over directions.", "The distance to the next band is the least at one k-point, among the states within 0.1 eV of the edge.", "A density-of-states mass is that of one band with both spins which would hold as many carriers.", "The moments are held in their order, which a real crystal may have lost at 300 K. Another order, even of nearly the same energy, can halve or double a heavy mass.", "Values are capped at 50 mₑ. A heavier mass is only rough, and the interpolation's noise can make it far too light.", "These masses can depend strongly on the U, and with the same U two codes differed by a quarter in one of our tests. Real carriers in such a crystal may hop as small polarons, which are left out.", "Coordinates of k are in the reciprocal axes of the conventional cell.", "The remaining notes are on the crystal's structure and ground state.", "In our tests on five chlorides and bromides, the gap in r²SCAN with a U was up to 1.5 eV too narrow. We have tested no fluoride, whose gap may be several eV too narrow.", "r²SCAN+U can choose the wrong magnetic order, or give one to a crystal that really has none."], "caution": "Some of these results are doubtful; see the notes after them.", "structure": {"cell": {"a": 6.581, "b": 6.721, "c": 15.565, "beta": 89.79}, "sites": [["Fe", "2a", 0, 0, 0], ["Fe", "2b", 0, 0.4727, 0.5], ["Fe", "4c", 0.0014, 0.0224, 0.3942], ["Fe", "4c", 0.0263, 0.4905, 0.6931], ["Fe", "4c", 0.0287, 0.5003, 0.8989], ["Fe", "4c", 0.0214, 0.9971, 0.1997], ["O", "4c", -0.0017, 0.3115, 0.4003], ["O", "4c", 0.1791, 0.9986, 0.0979], ["O", "4c", 0.1964, 0.999, 0.2931], ["F", "2a", 0, 0.2941, 0], ["F", "2a", 0, 0.7055, 0], ["F", "4c", 0.0035, 0.7021, 0.599], ["F", "4c", 0.007, 0.2965, 0.7955], ["F", "4c", 0.0087, 0.7006, 0.7941], ["F", "4c", 0.2029, 0.0079, 0.5009], ["F", "4c", 0.2115, 0.9996, 0.9007], ["F", "4c", 0.2155, 0.0023, 0.7124]], "relaxed_in": "r²SCAN+U (U = 2.5 eV on Fe)", "starting_structure": "a calculated one from the Materials Project"}, "values": {"electron_mass_mₑ": "over 50", "electron_masses_by_direction_mₑ": {"along b": "over 50", "along a": "over 50", "along c": "over 50"}, "electron_density_of_states_mass_mₑ": 15, "effective_density_of_conduction_states_at_300_K_per_cm3": 1.4e+21, "conduction_bottom_at": "zone-boundary point k = (0, 1, 0.5)", "distance_to_the_next_conduction_band_of_its_spin_eV": 0.03, "distance_to_the_conduction_bottom_of_the_other_spin_eV": 0.27, "hole_mass_mₑ": "over 50", "hole_masses_by_direction_mₑ": {"along a": "over 50", "along b": "over 50", "along c": "over 50"}, "hole_density_of_states_mass_mₑ": 14, "effective_density_of_valence_states_at_300_K_per_cm3": 1.3e+21, "valence_top_at": "zone-boundary point k = (0, 1, 0)", "distance_to_the_next_valence_band_of_its_spin_eV": 0.08, "distance_to_the_valence_top_of_the_other_spin_eV": 0.17}, "ground_state": {"method": "r²SCAN+U", "program": "dft", "energy_above_hull_meV_per_atom": 35, "magnetic_order": "ferrimagnetic"}, "notes_on_the_results": {"notes": ["The conduction band comes within 0.02 eV of its bottom at the zone-boundary point k = (0, 1, 0) too.", "Electrons, whose edge lies at the zone-boundary point k = (0, 1, 0.5): 70 mₑ along b, 95 along a and over 47000 along c, with a harmonic mean of 120. Their band comes within 0.02 eV of that edge at the zone-boundary point k = (0, 1, 0), where the gap counts as direct. Their density-of-states mass, that of one band with both spins which would hold as many carriers as all their valleys do, is 14.7 mₑ. At the edge's own wavevector, the next band of its spin lies 0.08 eV higher. Among the states within 0.1 eV of the edge, that vertical distance falls to about 0.03 eV. The other spin's edge lies about 0.27 eV higher.", "Holes, whose edge lies at the zone-boundary point k = (0, 1, 0): 92 mₑ along a, 200 along b and 8600 along c, with a harmonic mean of 190. Their density-of-states mass, that of one band with both spins which would hold as many carriers as all their valleys do, is 13.8 mₑ. At the edge's own wavevector, the next band of its spin lies 0.08 eV lower. Among the states within 0.1 eV of the edge, that vertical distance is no smaller. The other spin's edge lies about 0.17 eV lower.", "HSE06 puts the valence top at zone-boundary point k = (0, 1, 0.5), so the holes' masses may differ from these."], "on_the_method": {"known_error": "We have no test on magnets or on bands as narrow as its electrons' and holes', whose masses depend strongly on the functional and the U, and whose real carriers often hop as small polarons."}}, "run_times": {"this_property": ["r²SCAN+U single point with band energies, 4 runs (30 atoms, 120 k-points, spin-polarised): from 85 s (bands at 24 k-points) to 6.1 min (bands at 320 k-points) on 16 vCPUs (Intel Xeon), summing to 14 min.", "BoltzTraP2, band interpolation and Boltzmann transport (30 atoms, 18 bands, 44 irreducible k-points): 4 s on 4 vCPUs (AMD EPYC).", "Together these used 3.7 vCPU-hours."]}}